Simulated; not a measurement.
{"formula": "K2AgAlAs2", "space_group": "Ibam", "property": "refractive index and optical absorption", "method": {"name": "r²SCAN+rVV10 by independent particles, moved to HSE06's gap, without excitons, local fields, phonons or spin–orbit coupling", "program": "dft", "known_error": "In our tests on 54 crystals with direct gaps over 1.2 eV, it missed the refractive index measured below the gap by 3% on average, while Abbe numbers were about a quarter too high, and absorption near the edge was often only half the measured."}, "notes": ["The onsets share the error of HSE06's gap. In our tests on 80 compounds of Cu or Ag, HSE06 missed the measured gap by 0.35 eV on average, and was usually too narrow.", "The remaining notes are on the crystal's structure and ground state.", "The gap in r²SCAN+rVV10 is typically 20 to 30% too narrow, by our tests."], "caution": "Some of these results are doubtful; see the notes after them.", "structure": {"cell": {"a": 6.224, "b": 15.352, "c": 6.2}, "sites": [["K", "8j", 0.218, 0.1743, 0], ["Ag", "4a", 0, 0, 0.25], ["Al", "4b", 0.5, 0, 0.25], ["As", "8j", 0.2115, 0.4027, 0]], "relaxed_in": "r²SCAN+rVV10", "starting_structure": "a calculated one, made by putting other elements into a structure from the Materials Project or the Crystallography Open Database and relaxing it with the learned potential PET-OMat"}, "values": {"refractive_index_at_long_wavelengths": 2.8, "electronic_permittivity": 7.82, "refractive_index_at_589_nm": 3.27, "refractive_index_at_589_nm_by_polarisation": {"along a": 3.33, "along b": 3.13, "along c": 3.34}, "birefringence_at_long_wavelengths": 0.221, "birefringence_at_589_nm": 0.208, "abbe_number": null, "onset_of_direct_absorption_at_1_per_μm_eV": 1.71, "onset_above_band_gap_eV": 0.24, "onset_of_direct_absorption_at_10_per_μm_eV": 2.61, "direct_absorption_at_589_nm_per_μm": 3.6, "efficiency_of_an_ideal_solar_cell_0.5_μm_thick_by_direct_absorption_percent": 25.3}, "ground_state": {"method": "r²SCAN+rVV10", "program": "dft", "energy_above_hull_meV_per_atom": 6, "magnetic_order": "none"}, "notes_on_the_results": {"notes": ["Every transition is moved up by 0.30 eV, which makes the least direct gap 1.49 eV, as in HSE06. That is also its band gap, to within 0.02 eV.", "The transition across r²SCAN+rVV10's least direct gap, at Γ, is allowed: its Kane energy 2|p|²/m is 2.46 eV, as a mean over polarisations (0.00 along a, 0.00 along b and 7.4 along c).", "Some polarisation reaches 1 per μm at 1.52 eV, and at 1.99 eV all of them do, a spread of 0.47 eV. By axis, it is first reached at 1.88 eV along a, 1.99 eV along b and 1.52 eV along c.", "Up to 8 eV, the mean ε₂, smoothed by 0.1 eV, has peaks of 12 at 4.2 eV and 11 at 5.4 eV.", "Light of 589 nm lies above the direct gap, so the index there is the real part of a complex one, which we haven't tested and which can change fast with the wavelength. The mean index rises by 0.4681 from 656 to 486 nm, for an Abbe number of 4.8, which doesn't count, since the crystal absorbs at or near those wavelengths.", "Sunlight (AM1.5G) offers 30.1 mA/cm² above the band gap of 1.47 eV, of which a film 500 nm thick on a mirror, with no reflection at its front, absorbs 23.6. With only the radiative loss of a perfect absorber with that gap, a film's efficiency would be 25.3%."]}, "run_times": {"this_property": ["HSE06 single point with band energies (12 atoms, 64 k-points, bands at 5 k-points): 37 s on 16 vCPUs (Intel Xeon).", "r²SCAN+rVV10 single point with independent-particle optics (12 atoms, 64 k-points, 125 bands, k·p interpolation between the k-points): 86 s on 4 vCPUs (Intel Xeon).", "r²SCAN+rVV10 single point with independent-particle optics (12 atoms, 64 k-points, 1 k-point for the optics, 19 empty bands): 37 s on 4 vCPUs (Intel Xeon).", "Together these used 18 vCPU-minutes."]}}